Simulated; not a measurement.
{"formula": "Ti2VCl6", "space_group": "C2/m", "property": "magnetic ground state among collinear orders", "method": {"name": "r²SCAN+U+rVV10 (U = 1.4 eV on Ti and 1 eV on V)", "program": "dft", "known_error": "On oxides and halides with a U in our tests, it told rightly whether a magnet has a net moment or is an antiferromagnet in 158 of 184, missed measured ordered moments by 0.3 μB on average, and gave an order to 10 of 11 that really have none. Its competing phases and elements may have used any of our builds. Put on one zero, their energies agreed within 0.13 meV per atom in nine of ten, but about one magnetic run in fifty ended in another state."}, "notes": ["The moments are spins alone, and a site's is that within a sphere whose radius is about 0.4 of its atom's shortest bond.", "In our tests on five chlorides and bromides, the gap in r²SCAN with a U was up to 1.5 eV too narrow."], "caution": "Some of these results are doubtful; see the notes after them.", "structure": {"cell": {"a": 13.153, "b": 3.684, "c": 8.611, "beta": 104.17}, "sites": [["Ti", "4i", 0.3338, 0, 0.6689], ["V", "2a", 0, 0, 0], ["Cl", "4i", 0.0285, 0, 0.2975], ["Cl", "4i", 0.3033, 0, 0.3635], ["Cl", "4i", 0.3679, 0, 0.9745]], "relaxed_in": "r²SCAN+U+rVV10 (U = 1.4 eV on Ti and 1 eV on V)", "starting_structure": "a calculated one from the Alexandria database"}, "values": {"magnetic_order": "antiferromagnetic", "kind_of_order_is_decided_in_this_method": true, "net_moment_μB_per_formula_unit": 0.0, "site_moments_μB": {"Ti": [1.54, -1.54], "V": [2.48, -2.48]}, "list_of_orders": [{"order": "the ground state's order (spins opposed in all of the Ti–V pairs at 3.63 Å, all at 3.72 Å, all at 5.74 Å and all at 5.78 Å)", "energy_meV_per_magnetic_atom": -6.3}, {"order": "spins opposed in all of the Ti–V pairs at 3.63 Å, all at 3.72 Å, none at 5.74 Å and none at 5.78 Å", "energy_meV_per_magnetic_atom": -6.3}, {"order": "spins opposed in all of the Ti–V pairs at 3.63 Å, none at 3.72 Å, all at 5.74 Å and none at 5.78 Å", "energy_meV_per_magnetic_atom": 0.0}, {"order": "spins opposed in all of the Ti–V pairs at 3.63 Å, none at 3.72 Å, none at 5.74 Å and all at 5.78 Å", "energy_meV_per_magnetic_atom": 0}, {"order": "Ti opposed to V (spins opposed in all of the Ti–V pairs at 3.63 Å, all at 3.72 Å, all at 5.74 Å and all at 5.78 Å)", "energy_meV_per_magnetic_atom": 7.3}]}, "ground_state": {"method": "r²SCAN+U+rVV10", "program": "dft", "energy_above_hull_meV_per_atom": 1}, "notes_on_the_results": {"notes": ["By their coarse meshes of k-points, the list's energies can be several meV off.", "The crystal's relaxation moved far from the starting structure.", "Spins are opposed in all of the Ti–V pairs at 3.64 Å and in half of the Ti–Ti pairs at 3.68 Å. The spins form alternating (001) layers, 2.8 Å apart.", "This is the lowest state found from 30 collinear starts. The list's distances and energies, per Ti or V atom, are from rougher runs with fewer k-points, on the structure relaxed from parallel spins. With the two compared states relaxed and with the full k-points, this state lies 9.4 meV per Ti or V atom below the state that parallel spins led to. Some spins of a parallel start turned over by themselves, so there is no relaxed parallel state to compare with. The list leaves out further states, from +1.0 up.", "The electrons with a U may settle in several states, and this is the lowest that a search found in this cell. A run that starts from free atoms' orbitals, with high parallel spins, ends instead in a metal. That lies 20 meV per atom above the lowest state that a search of the orbitals finds, with both on a starting guess that a learned potential had relaxed and DFT hadn't."]}}